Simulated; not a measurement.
{"formula": "Tl3PbBr5", "space_group": "P2_12_12_1", "property": "piezoelectric response", "method": {"name": "r²SCAN+rVV10, from the Berry phases and stresses of strained cells, the Born charges and the vibrations at Γ, at 0 K, with the response to a field in r²SCAN", "program": "dft", "known_error": "In our tests of r²SCAN on three crystals like wurtzite, d₃₃ was 2 to 20% from the measured one, and a soft crystal's coefficients, or those whose electrons' and atoms' parts largely cancel, can be much further off."}, "notes": ["The coefficients are the independent ones of one domain, in Voigt's notation, with x along a and y in the plane of a and b. e is for a held strain, and d for a free crystal. Both change sign in the inverted crystal.", "The values leave out spin–orbit coupling.", "The remaining notes are on the crystal's structure and ground state.", "Without spin–orbit coupling, the gap in r²SCAN+rVV10 of a halide of Tl or Pb is typically about 10% too narrow.", "With spin–orbit coupling a gap in r²SCAN+rVV10 is usually too narrow, so it needn't be nearer the real one than the gap without."], "caution": "Some of these results are doubtful; see the notes after them.", "values": {"largest_longitudinal_e_C_per_m2": 0.03, "largest_longitudinal_d_pC_per_N": 1.3, "largest_shear_d_pC_per_N": 7.6, "size_of_hydrostatic_d_pC_per_N": 0.0, "largest_longitudinal_g_mV_m_per_N": 6.3, "largest_thickness_coupling_k2_percent": 0.0, "largest_shear_thickness_coupling_k2_percent": 0.1, "largest_clamped_film_e31f_C_per_m2": 0.08, "largest_harvesting_figure_GPa": 0.03, "e_C_per_m2": {"e14": 0.0, "e25": 0.08, "e36": -0.01}, "d_pC_per_N": {"d14": -0.1, "d25": 7.6, "d36": -0.5}, "elastic_constants_GPa": {"C11": 34.5, "C12": 20.1, "C13": 18.3, "C22": 35.0, "C23": 19.1, "C33": 35.7, "C44": 10.4, "C55": 10.9, "C66": 11.5}}, "structure": {"cell": {"a": 8.441, "b": 9.02, "c": 15.251}, "sites": [["Tl", "4a", 0.0618, 0.0926, 0.2878], ["Tl", "4a", 0.0811, 0.1694, 0.9782], ["Tl", "4a", 0.2204, 0.705, 0.054], ["Pb", "4a", 0.0723, 0.5394, 0.7948], ["Br", "4a", 0.0821, 0.9985, 0.521], ["Br", "4a", 0.0816, 0.8518, 0.8665], ["Br", "4a", 0.1031, 0.4445, 0.3897], ["Br", "4a", 0.2287, 0.2107, 0.7756], ["Br", "4a", 0.2381, 0.3416, 0.1505]], "relaxed_in": "r²SCAN+rVV10", "starting_structure": "a measured one from the Crystallography Open Database"}, "ground_state": {"method": "r²SCAN+rVV10", "program": "dft", "energy_above_hull_meV_per_atom": 0, "magnetic_order": "none"}, "notes_on_the_results": {"notes": ["The longitudinal e is largest in size along (x, y, z) = (0.58, 0.58, 0.58), at +0.03 C/m². Of that, 0.00 comes from the electrons with the atoms held, and +0.03 from the atoms' shifts.", "A plate's most nearly longitudinal thickness vibration has a coupling k² of under 0.1%, however the plate is cut. A shear thickness vibration's k² is up to 0.1%, with the normal along (x, y, z) = (0.71, 0.71, 0.00). Its motion is along (x, y, z) = (0.00, 0.00, 1.00), with an e of 0.04 C/m² in size and a stiffness at zero field of 10.6 GPa. The static permittivity along that normal is 23.9.", "In a film that its substrate holds in the plane, the transverse coefficient e₃₁,f, which is the charge on its faces for a stretch in the plane, is up to 0.08 C/m² in size, with the film's normal along b. With that normal, e₃₁,f is −0.08 C/m² for a stretch along (x, y, z) = (0.71, 0.00, −0.71), against +0.08 for one across that. Of the −0.08, 0.00 comes from the electrons with the atoms held, and −0.08 from the atoms' shifts, to which the vibration at 53 cm⁻¹ (73% Br and 21% Tl, by kinetic energy) gives −0.10. The harvesting figure e₃₁,f²/ε is under 0.1 GPa.", "In size, the largest longitudinal d is 1.3 pC/N, along (x, y, z) = (0.58, 0.58, 0.58). The largest voltage coefficient g of a plate with electrodes on its faces, which is d over the free crystal's permittivity, both along its normal, is 6.3 mV m/N, along (x, y, z) = (0.58, 0.58, 0.58). The largest shear coefficient of any cut is 7.6 pC/N in size, with the field along b, and the shear in the plane normal to the field. The crystal isn't polar, so an equal pressure on all sides gives no polarisation.", "No total e here reaches 0.1 C/m², and two programs' values can differ by 0.02 C/m², so e and the figures that follow from it are rough.", "The lowest vibration at Γ, at 18 cm⁻¹, is too near zero to tell whether the crystal would distort.", "The remaining notes are on the crystal's structure and ground state.", "The ground state's band edges weren't searched for again with spin–orbit coupling, so its gap with that may be too wide."]}, "run_times": {"this_property": ["r²SCAN+rVV10 finite-difference Γ-point phonons with their ground state (36 atoms, 8 k-points): 10 min on 16 vCPUs (Intel Xeon).", "r²SCAN DFPT permittivity and Born charges with their ground state (36 atoms, 8 k-points, further k-points of its own for the field's response): 73 s on 16 vCPUs (Intel Xeon).", "r²SCAN+rVV10 single point with Berry-phase polarisation, 7 runs (36 atoms, 18 k-points): 11 to 37 s each on 16 vCPUs, summing to 2.6 min.", "Together these used 3.7 vCPU-hours."]}}